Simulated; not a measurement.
{"formula": "Fe2Pd8Zn", "space_group": "C2/m", "property": "electric field gradients and quadrupole couplings", "method": {"name": "r²SCAN", "program": "our DFT code", "known_error": "In our tests on 74 crystals, none a known magnet or with a U, 83 quadrupole couplings lay typically 10% from the measured ones, but small ones can be far off, and in four salts with nearly degenerate d orbitals Fe's Mössbauer splittings were mostly 1.6 to 3 times too large."}, "notes": ["The gradients are for atoms at rest. Vzz is the tensor's principal value of largest size. A coupling is the size of eQVzz/h, for the isotope's tabulated quadrupole moment Q (Stone, IAEA, INDC(NDS)-0833, 2021). A site's number counts its element's sites in the structure's order.", "The gradients are those of the magnetic state, whose order, uneven filling of the orbitals or slight distortion can give a site a gradient or an asymmetry that the structure's symmetry forbids. Where it makes a site's atoms differ, the largest is given. An NQR line leaves out the hyperfine field of that order, which would split it.", "The remaining notes are on the crystal's structure and ground state.", "r²SCAN puts the magnetic metals Cr, Fe and Co too low in energy beside many of their compounds, so one that has been made can seem unstable, most of all where that element is among its competing phases.", "r²SCAN can give a metal moments that are too large, or that the real one lacks, and can choose the wrong order."], "caution": "Some of these results are doubtful; see the notes after them.", "structure": {"cell": {"a": 13.698, "b": 3.959, "c": 6.089, "beta": 105.86}, "sites": [["Fe", "4i", 0.2772, 0, 0.3484], ["Pd", "4i", 0.0995, 0, 0.462], ["Pd", "4i", 0.1787, 0, 0.9207], ["Pd", "4i", 0.3528, 0, 0.795], ["Pd", "4i", 0.4568, 0, 0.2663], ["Zn", "2a", 0, 0, 0]], "relaxed_in": "r²SCAN", "starting_structure": "a calculated one from the Alexandria database"}, "values": {"sites": {"Fe": {"Vzz_1e21_V_per_m2": -1.62, "asymmetry": 0.61}, "Pd1": {"Vzz_1e21_V_per_m2": 2.96, "asymmetry": 0.01, "isotope": "105Pd", "quadrupole_coupling_size_MHz": 47.2, "highest_NQR_line_MHz": 14.1}, "Pd2": {"Vzz_1e21_V_per_m2": 2.7, "asymmetry": 0.04, "isotope": "105Pd", "quadrupole_coupling_size_MHz": 43.1, "highest_NQR_line_MHz": 12.9}, "Pd3": {"Vzz_1e21_V_per_m2": -4.16, "asymmetry": 0.95, "isotope": "105Pd", "quadrupole_coupling_size_MHz": 66.4, "highest_NQR_line_MHz": 17.7}, "Pd4": {"Vzz_1e21_V_per_m2": 2.92, "asymmetry": 0.38, "isotope": "105Pd", "quadrupole_coupling_size_MHz": 46.6, "highest_NQR_line_MHz": 13.6}, "Zn": {"Vzz_1e21_V_per_m2": -1.79, "asymmetry": 0.11, "Vzz_axis": "at 16° to its shortest bond (to Pd)", "isotope": "67Zn", "quadrupole_coupling_size_MHz": 5.28, "highest_NQR_line_MHz": 1.58}}}, "ground_state": {"method": "r²SCAN", "program": "our DFT code", "energy_above_hull_meV_per_atom": 24, "magnetic_order": "ferromagnetic"}, "notes_on_the_results": {"notes": ["The gradient at Pd1, Pd2, Pd3 and Pd4 is what is left of large parts that cancel. In our repeats of gradients over 0.3 × 10²¹ V/m² that passed our other checks, our DFT code's and VASP's sizes differed by over a quarter at 3 of 36 sites of Pd and 12 of 55 of Pt.", "At Fe, Pd1, Pd2, Pd3 and Pd4, a coarser mesh of k-points may change the gradient by up to a quarter, or by 0.04 × 10²¹ V/m² where it is small.", "Where the asymmetry is near 1, Vzz's sign and axis say little."]}, "run_times": {"this_property": ["Our DFT code, r²SCAN single point with electric field gradients, 2 runs (11 atoms, spin-polarised): 61 s (600 k-points) and 2.1 min (1,280 k-points) on 16 vCPUs (AMD EPYC)."]}}